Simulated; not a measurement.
{"formula": "Gd2Mo4O15", "space_group": "P-1", "property": "band gap", "method": {"name": "HSE06, without phonons or spin–orbit coupling", "program": "dft", "known_error": "In our tests on 25 oxides of early transition metals to which it gave 2 to 4 eV, HSE06 missed the measured gap, mostly an edge of absorption, by 0.4 eV on average, and was usually too wide."}, "notes": ["HSE06 with spin–orbit coupling isn't set up here for magnets.", "Coordinates of k are in the reciprocal axes of the conventional cell.", "The remaining notes are on the crystal's structure and ground state.", "r²SCAN can choose the wrong magnetic order, or give one to a crystal that really has none."], "caution": "The crystal's structure or ground state is in some doubt; see the notes after the results.", "values": {"band_gap_eV": 3.81, "gap_type": "indirect, but nearly direct", "valence_top_at": "zone-boundary point k = (0.5, 0, −0.5)", "conduction_bottom_at": "zone-boundary point k = (0.5, −0.5, 0)", "least_direct_gap_eV": 3.84, "least_direct_gap_at": "zone-boundary point k = (0.5, −0.5, 0)", "band_gap_with_spin_orbit_eV": null}, "structure": {"cell": {"a": 9.343, "b": 10.925, "c": 11.472, "alpha": 104.43, "beta": 109.25, "gamma": 108.98}, "sites": [["Gd", "2i", 0.2142, 0.5561, 0.5895], ["Gd", "2i", 0.2355, 0.724, 0.1754], ["Gd", "2i", 0.3358, 0.1598, 0.7981], ["Mo", "2i", 0.0664, 0.3687, 0.2023], ["Mo", "2i", 0.0859, 0.8116, 0.4473], ["Mo", "2i", 0.0885, 0.032, 0.1818], ["Mo", "2i", 0.2666, 0.4823, 0.9188], ["Mo", "2i", 0.4153, 0.2772, 0.5187], ["Mo", "2i", 0.4768, 0.0654, 0.1338], ["O", "1a", 0, 0, 0], ["O", "2i", 0.03, 0.4348, 0.3419], ["O", "2i", 0.034, 0.6595, 0.4881], ["O", "2i", 0.0529, 0.4204, 0.8864], ["O", "2i", 0.0955, 0.0048, 0.8014], ["O", "2i", 0.1034, 0.1993, 0.666], ["O", "2i", 0.1085, 0.8784, 0.1671], ["O", "2i", 0.1199, 0.7133, 0.9491], ["O", "2i", 0.1486, 0.2453, 0.225], ["O", "2i", 0.189, 0.9656, 0.5939], ["O", "2i", 0.2196, 0.5101, 0.1984], ["O", "2i", 0.2273, 0.8081, 0.3775], ["O", "2i", 0.2453, 0.1179, 0.3807], ["O", "2i", 0.2896, 0.517, 0.7825], ["O", "2i", 0.3258, 0.1101, 0.1651], ["O", "2i", 0.3345, 0.3546, 0.9448], ["O", "2i", 0.3322, 0.7861, 0.7523], ["O", "2i", 0.3409, 0.4036, 0.5474], ["O", "2i", 0.3835, 0.6448, 0.0654], ["O", "2i", 0.4161, 0.0599, 0.9603], ["O", "2i", 0.4159, 0.6648, 0.5213], ["O", "2i", 0.4537, 0.9269, 0.1983], ["O", "2i", 0.4739, 0.2354, 0.6619]], "relaxed_in": "r²SCAN", "starting_structure": "a measured one from the Crystallography Open Database"}, "ground_state": {"method": "r²SCAN", "program": "dft", "energy_above_hull_meV_per_atom": 0, "band_gap_eV": 2.8, "magnetic_order": "antiferromagnetic", "kind_of_order_is_decided_in_this_method": false}, "notes_on_the_results": {"notes": ["The remaining notes are on the crystal's structure and ground state.", "The magnetic order is undecided, since the lowest states are too close to rank with confidence."]}, "run_times": {"this_property": ["HSE06 single point with band energies (63 atoms, 4 k-points, bands at 3 k-points, spin-polarised): 28 min on 32 vCPUs (AMD EPYC)."]}}